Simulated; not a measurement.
{"formula": "HfSe4Br2Cl4", "space_group": "P-1", "property": "refractive index and optical absorption", "method": {"name": "r²SCAN+rVV10 by independent particles, moved to HSE06's gap, without excitons, local fields, phonons or spin–orbit coupling", "program": "dft", "known_error": "In our tests on three crystals of molecules or rare-gas atoms the refractive index was 6 to 9% too high, partly because their relaxed cells are denser than the measured ones."}, "notes": ["The onsets rest on HSE06's gap, which is too narrow in such crystals, and leave out excitons, which lower a real edge and so take back much of that error, or reverse it. In our two tests, that gap lay 0.3 and 0.4 eV above the measured edge of absorption.", "Coordinates of k are in the reciprocal axes of the conventional cell."], "caution": "The crystal's structure or ground state is in some doubt; see the notes after the results.", "structure": {"cell": {"a": 7.198, "b": 7.32, "c": 7.83, "alpha": 62.99, "beta": 84.83, "gamma": 61.99}, "sites": [["Hf", "1a", 0, 0, 0], ["Se", "2i", 0.3369, 0.1186, 0.3025], ["Se", "2i", 0.3889, 0.253, 0.4988], ["Br", "2i", 0.0398, 0.3811, 0.8065], ["Cl", "2i", 0.1149, 0.8942, 0.7444], ["Cl", "2i", 0.3766, 0.7857, 0.1497]], "relaxed_in": "r²SCAN+rVV10", "starting_structure": "a calculated one from the Open Quantum Materials Database"}, "values": {"refractive_index_at_long_wavelengths": 2.45, "electronic_permittivity": 6.14, "refractive_index_at_589_nm": 3.99, "refractive_index_at_589_nm_by_polarisation": {"at 41° from a": 2.34, "at 49° from a": 3.87, "at 36° from b": 5.72}, "birefringence_at_long_wavelengths": 0.77, "birefringence_at_589_nm": 3.377, "abbe_number": null, "onset_of_direct_absorption_at_1_per_μm_eV": 2.0, "onset_above_band_gap_eV": 0.06, "onset_of_direct_absorption_at_10_per_μm_eV": 2.06, "direct_absorption_at_589_nm_per_μm": 22, "efficiency_of_an_ideal_solar_cell_0.5_μm_thick_by_direct_absorption_percent": 22.0}, "ground_state": {"method": "r²SCAN+rVV10", "program": "dft", "energy_above_hull_meV_per_atom": 9, "magnetic_order": "none"}, "notes_on_the_results": {"notes": ["Every transition is moved up by 0.49 eV, which makes the least direct gap 2.00 eV, as in HSE06. The band gap in HSE06 is 1.94 eV, and without phonons nothing is absorbed between the two.", "The transition across r²SCAN+rVV10's least direct gap, at the zone-boundary point k = (0.5, 0.5, 0.5), is weak: its Kane energy 2|p|²/m is 0.58 eV, as a mean over polarisations. The first transition at that point whose mean Kane energy is 1 eV or more lies 1.83 eV higher. But absorption is strong just above that gap, so the transition across the least direct gap doesn't describe the edge.", "Some polarisation reaches 1 per μm at 2.00 eV, and at 2.09 eV all of them do, a spread of 0.10 eV. The first polarisation lies at 52° from b and the last at 48° from a, 90° apart.", "Up to 9 eV, the mean ε₂, smoothed by 0.1 eV, has 5 peaks, of which the lowest in energy and the most prominent are 8.4 at 2.2 eV, 7.9 at 3.7 eV, 5.1 at 5.5 eV and 4.4 at 8.8 eV.", "Light of 589 nm lies above the direct gap, so the index there is the real part of a complex one, which we haven't tested and which can change fast with the wavelength. The mean index doesn't rise from 656 nm to 486, where it is 3.10 and 1.99, so it has no Abbe number.", "The mean indices, the absorption, its onsets and the efficiency are from n and k averaged over the three principal polarisations, whose permittivities are the eigenvalues of the complex tensor. The electronic permittivity is the mean of those eigenvalues in the static limit, and so needn't be the mean index squared. At 589 nm the three polarisations have indices of 2.34, 3.90 and 5.72, and coefficients 4πk/λ of 1.4, 7.4 and 57 per μm. The principal polarisations aren't all linear here, so their indices differ from those of linear ones, which give the birefringence. The onsets that are given for single polarisations are for linear ones, which needn't be these. Where the polarisations differ much, a real film or powder can be far from their mean, depending on its grains' size and orientation.", "Sunlight (AM1.5G) offers 16.0 mA/cm² above the band gap of 1.94 eV, of which a film 500 nm thick on a mirror, with no reflection at its front, absorbs 14.6 by direct transitions. With only the radiative loss of a perfect absorber with that gap, a film's efficiency would be 22.0%.", "The remaining notes are on the crystal's structure and ground state.", "In our tests on crystals of molecules, so narrow a gap in r²SCAN+rVV10 was typically 25 to 40% narrower than HSE06's."]}, "run_times": {"this_property": ["HSE06 single point with band energies (11 atoms, 48 k-points, bands at 6 k-points): 36 s on 32 vCPUs (Intel Xeon).", "r²SCAN+rVV10 single point with independent-particle optics (11 atoms, 4×4×4 k-mesh, 128 bands, k·p interpolation between the k-points): 31 s on 16 vCPUs (Intel Xeon).", "r²SCAN+rVV10 single point with independent-particle optics (11 atoms, 4×4×4 k-mesh, 1 k-point for the optics, 26 empty bands): 23 s on 16 vCPUs (Intel Xeon).", "Together these used 34 vCPU-minutes."]}}